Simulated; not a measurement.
{"material": "amorphous SiO₂/largely crystalline HfO₂ with an oxide layer of 50% Tm and 50% Zr", "family": "dipole layers between amorphous silica and largely crystalline hafnia", "design": {"dopant": "Tm", "codopant": "Zr", "share": 50}, "added_cations_1e14_per_cm2": {"Tm": 3.63, "Zr": 3.63}, "method": "Learned potentials made this structure. NEP89 quenched the two films, and PET-MAD relaxed them, and then, with every mass set to 25 u, melted the middle of the stack at 5000 K, held it at 3200 K for 4.5 ps, cooled it to 1400 K in 9 ps and then to 100 K, and relaxed it. r²SCAN in our DFT code at 500 eV (PAW, Γ point, dipole correction) then relaxed it for up to 12 steps, towards 0.12 eV/Å. Atoms tagged 0 stayed where the potentials put them, and those tagged 2 moved as one body. The undoped stacks' and crystalline oxides' values were calculated beforehand in our DFT code, with the same PAW files. A threshold shift is the vacuum step of a blank, which is the same stack with a layer of HfO₂, less this stack's. The learned potential is poor for open 4f shells, so it melted Lu in place of Tm, and only the DFT relaxation tells the two apart. There Tm is trivalent, with its 4f electrons held in the core, so their levels are left out of the gap.", "check_against_measurements": "This method missed its check: for six elements, differences between mean shifts were 0.32 V off, where 0.25 was allowed and predicting no change gives 0.44. That supports a large change's direction, and not its size. The other quantities are unchecked. No measured shift was compared for Tm. No measured shift was compared for Zr.", "limits": "There is no silicon channel, gate metal or fixed charge, and the layer was put at the interface by hand. The potentials have no explicit long-range electrostatics. PET-MAD's energies favour large dipoles more than r²SCAN's do, so it probably exaggerates differences between layers. The slab's free faces can set its gap. The melt's height is fixed by an assumed volume for each oxide, which the added thickness mostly repeats.", "note": "This is one small glass. Its step scatters from glass to glass by 0.6 to 1.2 V, depending on the layer, so only the mean of many is a prediction. A state's shares are as our DFT code divides it among the atoms, and another division would give other shares.", "caution": "Some of these results are doubtful; see the notes after them.", "zero_of_the_shifts": "The blank only adds HfO₂ to HfO₂, which should shift nothing, yet its vacuum step lies 0.26 ± 0.05 V from that of the stack with no layer, for an unknown cause. So the zero of these shifts is unsure by about that much, and those from the blank were mostly more negative than the measured ones. This layer's mean shift is negative from the blank and positive from the stack with no layer, so the calculation doesn't show which way it moves a threshold.", "threshold_shift_of_all_cells_V": {"mean": -0.135, "standard_error": 0.071, "cells": 128, "mean_from_the_stack_with_no_layer": 0.13}, "r2SCAN": {"vacuum_step_hafnia_less_silica_eV": -1.611, "slab_gap_eV": 3.915, "highest_filled_state_shares": {"Si": 0.02, "O": 0.94, "Hf": 0.0, "Tm": 0.03, "Zr": 0.01}, "lowest_empty_state_shares": {"Si": 0.0, "O": 0.4, "Hf": 0.6, "Tm": 0.0, "Zr": 0.0}, "threshold_shift_V": -0.41, "largest_force_left_eV_per_angstrom": 0.1, "dopants": {"Tm": {"effective_coordination_number": 5.12, "oxygen_bond_angstrom": 2.172, "share_of_its_oxygens_on_Si": 0.32, "share_of_its_oxygens_on_Hf": 0.63}, "Zr": {"effective_coordination_number": 5.47, "oxygen_bond_angstrom": 2.084, "share_of_its_oxygens_on_Si": 0.48, "share_of_its_oxygens_on_Hf": 0.48}}, "Si_O_Si_bridges": 40, "oxygens_on_one_Si": 16, "O_O_bonds": 0}, "structure_from_the_learned_potentials": {"cell_angstrom": [10.5, 10.5, 29.0], "elements": "Si O O Si O O Si O O O O O O O O O O O Si Si O Si O O O O Si Si O O Si O O Si Si O Si O Si Si O O O O Si Si O O O O O O O Si Si O O O Si Si Si O O Si O O O Si O O O Si O Hf Hf O Hf O O O Hf O O Hf O O O O O O Hf Hf Hf O O O O Hf O Hf Hf O O Hf Hf O O Hf O Hf Hf O Hf O Hf O Hf O O O O O Hf O O Hf O O O Hf O O O O O O O O O O O Hf O Hf O Tm O O O Zr O O Tm Tm O O O Tm O Zr O Zr O O Zr O", "tags": "1101100101110010011011110110010001000101000001111001001000110110100010101112221221122122211212112222111212211222211211112211221211212112212211121111111111111111111111", "positions_angstrom": [[6.004, 9.912, 11.628], [0.272, 3.766, 13.19], [6.627, 9.704, 5.47], [1.427, 0.627, 11.224], [5.761, 5.749, 11.724], [6.718, 4.893, 7.664], [4.509, 2.993, 8.377], [5.87, 2.97, 9.259], [7.6, 8.615, 7.762], [2.369, 10.114, 12.04], [3.438, 6.405, 10.046], [6.899, 9.707, 10.26], [5.556, 5.339, 5.327], [1.045, 4.351, 5.988], [3.94, 9.59, 9.801], [8.348, 3.036, 8.327], [1.243, 9.675, 5.601], [7.618, 4.771, 10.224], [2.774, 5.407, 11.275], [0.204, 8.68, 6.377], [5.007, 8.656, 11.971], [10.176, 2.544, 12.332], [2.03, 1.959, 10.504], [1.351, 8.095, 10.266], [4.457, 6.346, 7.446], [4.619, 5.581, 14.103], [5.078, 4.769, 12.783], [7.862, 9.688, 6.547], [9.864, 2.401, 6.29], [1.565, 4.615, 10.552], [4.021, 10.445, 8.487], [7.293, 3.114, 5.879], [2.915, 6.08, 5.354], [1.08, 3.176, 9.951], [3.371, 5.82, 8.509], [4.822, 3.277, 6.798], [7.117, 3.914, 8.908], [9.175, 8.473, 9.909], [1.555, 5.878, 6.243], [7.138, 6.153, 11.004], [3.652, 4.265, 8.926], [3.831, 10.454, 5.366], [1.917, 5.953, 7.824], [3.85, 1.557, 8.576], [6.113, 4.17, 6.325], [0.673, 3.854, 14.782], [6.893, 7.168, 9.786], [7.963, 6.96, 12.181], [5.295, 0.853, 11.585], [1.891, 1.73, 6.219], [5.171, 9.845, 7.505], [0.672, 1.239, 12.594], [8.015, 0.734, 7.035], [0.844, 2.901, 6.724], [8.2, 6.847, 13.82], [9.223, 9.119, 5.869], [2.683, 10.059, 7.651], [0.941, 3.118, 8.337], [0.193, 8.939, 9.591], [7.636, 8.551, 9.401], [2.395, 0.167, 6.164], [2.574, 6.611, 12.354], [9.744, 3.49, 15.59], [8.362, 2.306, 6.856], [0.374, 10.468, 10.2], [4.749, 7.971, 5.447], [0.517, 7.113, 5.986], [4.431, 6.442, 5.832], [6.972, 7.139, 14.894], [0.293, 8.938, 7.984], [10.172, 2.892, 10.755], [5.069, 9.499, 5.906], [9.784, 0.078, 19.932], [5.773, 2.046, 19.474], [8.629, 10.3, 18.009], [3.414, 8.971, 21.854], [4.532, 7.222, 22.143], [5.896, 0.22, 23.615], [2.153, 5.839, 19.008], [3.413, 5.476, 21.854], [4.529, 0.221, 22.14], [4.367, 5.119, 17.865], [9.376, 7.876, 14.356], [7.195, 8.965, 23.243], [3.414, 1.974, 21.852], [5.01, 7.196, 19.868], [8.664, 5.468, 21.854], [5.941, 1.966, 21.656], [8.339, 0.215, 23.665], [4.379, 3.478, 15.739], [6.519, 7.982, 16.69], [1.946, 8.97, 23.247], [0.353, 5.485, 19.467], [3.09, 3.723, 23.666], [6.924, 10.089, 13.006], [10.197, 7.297, 20.021], [8.339, 3.714, 23.664], [4.529, 3.724, 22.14], [8.344, 7.217, 23.671], [7.192, 1.965, 23.241], [0.426, 1.925, 19.41], [2.559, 8.565, 18.949], [1.756, 0.419, 19.486], [1.944, 1.972, 23.242], [6.026, 9.091, 19.589], [0.648, 3.722, 23.616], [8.666, 8.965, 21.854], [0.737, 9.067, 19.561], [6.626, 6.215, 17.638], [9.783, 7.217, 22.146], [9.779, 3.717, 22.141], [0.695, 8.96, 21.663], [7.194, 5.466, 23.243], [9.686, 5.298, 17.869], [7.992, 3.434, 14.345], [3.096, 7.224, 23.673], [2.934, 2.639, 16.801], [7.799, 9.628, 16.262], [2.466, 0.681, 16.541], [4.751, 3.716, 20.089], [5.942, 8.963, 21.659], [5.902, 7.217, 23.617], [3.273, 7.009, 17.904], [1.573, 3.038, 18.239], [5.898, 3.72, 23.614], [1.944, 5.472, 23.246], [4.734, 0.18, 20.043], [0.691, 1.965, 21.658], [7.235, 4.096, 16.135], [8.673, 3.717, 17.512], [5.942, 5.467, 21.658], [7.221, 1.638, 14.96], [0.692, 5.466, 21.66], [10.007, 3.674, 20.032], [10.432, 10.401, 15.201], [3.09, 0.223, 23.665], [8.663, 1.964, 21.85], [4.437, 1.868, 18.028], [0.652, 7.216, 23.622], [0.648, 0.222, 23.616], [9.385, 1.798, 17.953], [5.755, 5.313, 19.336], [7.062, 0.47, 19.106], [9.78, 0.216, 22.141], [3.738, 4.285, 11.971], [5.55, 1.441, 13.538], [8.515, 5.284, 13.932], [6.101, 3.599, 13.292], [4.516, 7.066, 16.146], [0.281, 8.508, 15.715], [10.325, 9.122, 17.719], [1.826, 7.346, 16.584], [8.413, 0.044, 14.355], [2.816, 6.774, 14.589], [3.827, 0.69, 14.292], [5.041, 8.979, 17.801], [1.44, 5.221, 15.037], [3.422, 10.438, 18.262], [1.671, 2.592, 15.09], [1.977, 0.429, 14.446], [8.79, 2.075, 12.981], [3.173, 8.42, 11.186], [7.596, 8.515, 18.544], [1.898, 8.825, 14.519], [5.419, 5.105, 16.023], [7.058, 3.626, 18.874]]}, "structure_after_r2SCAN": {"cell_angstrom": [10.5, 10.5, 29.0], "elements": "Si O O Si O O Si O O O O O O O O O O O Si Si O Si O O O O Si Si O O Si O O Si Si O Si O Si Si O O O O Si Si O O O O O O O Si Si O O O Si Si Si O O Si O O O Si O O O Si O Hf Hf O Hf O O O Hf O O Hf O O O O O O Hf Hf Hf O O O O Hf O Hf Hf O O Hf Hf O O Hf O Hf Hf O Hf O Hf O Hf O O O O O Hf O O Hf O O O Hf O O O O O O O O O O O Hf O Hf O Tm O O O Zr O O Tm Tm O O O Tm O Zr O Zr O O Zr O", "tags": "1101100101110010011011110110010001000101000001111001001000110110100010101112221221122122211212112222111212211222211211112211221211212112212211121111111111111111111111", "positions_angstrom": [[5.804, 9.801, 11.582], [-0.114, 3.63, 13.128], [6.627, 9.704, 5.47], [1.385, 0.659, 11.154], [5.722, 5.649, 11.671], [6.718, 4.893, 7.664], [4.509, 2.993, 8.377], [5.868, 2.972, 9.261], [7.6, 8.615, 7.762], [2.3, 10.156, 12.034], [3.37, 6.406, 10.036], [6.712, 9.664, 10.215], [5.556, 5.339, 5.327], [1.045, 4.351, 5.988], [3.824, 9.551, 9.781], [8.348, 3.036, 8.327], [1.243, 9.675, 5.601], [7.636, 4.756, 10.22], [2.671, 5.377, 11.215], [0.204, 8.68, 6.377], [4.873, 8.492, 11.919], [9.923, 2.4, 12.198], [1.997, 2.024, 10.536], [1.193, 8.064, 10.328], [4.457, 6.346, 7.446], [4.493, 5.433, 14.019], [4.972, 4.669, 12.686], [7.862, 9.688, 6.547], [9.864, 2.401, 6.29], [1.424, 4.637, 10.517], [4.021, 10.445, 8.487], [7.293, 3.114, 5.879], [2.915, 6.08, 5.354], [0.994, 3.178, 9.941], [3.371, 5.82, 8.509], [4.822, 3.277, 6.798], [7.117, 3.914, 8.908], [9.088, 8.614, 9.934], [1.555, 5.878, 6.243], [7.098, 6.12, 10.985], [3.652, 4.265, 8.926], [3.831, 10.454, 5.366], [1.917, 5.953, 7.824], [3.85, 1.557, 8.576], [6.113, 4.17, 6.325], [0.39, 3.638, 14.699], [6.882, 7.134, 9.759], [7.883, 6.953, 12.163], [5.018, 0.702, 11.587], [1.891, 1.73, 6.219], [5.171, 9.845, 7.505], [0.469, 1.145, 12.46], [8.015, 0.734, 7.035], [0.844, 2.901, 6.724], [8.006, 6.729, 13.801], [9.223, 9.119, 5.869], [2.683, 10.059, 7.651], [0.941, 3.118, 8.337], [0.122, 8.959, 9.574], [7.56, 8.554, 9.395], [2.395, 0.167, 6.164], [2.452, 6.546, 12.309], [9.465, 3.313, 15.51], [8.362, 2.306, 6.856], [0.426, 10.503, 10.057], [4.749, 7.971, 5.447], [0.517, 7.113, 5.986], [4.431, 6.442, 5.832], [6.751, 7.069, 14.802], [0.293, 8.938, 7.984], [10.057, 2.821, 10.646], [5.069, 9.499, 5.906], [9.436, -0.193, 19.818], [5.378, 1.772, 19.313], [8.295, 10.074, 17.959], [3.057, 8.69, 21.734], [4.175, 6.941, 22.023], [5.54, -0.062, 23.496], [1.737, 5.5, 18.739], [3.056, 5.195, 21.735], [4.172, -0.06, 22.021], [4.132, 4.928, 17.841], [9.228, 7.641, 14.413], [6.838, 8.684, 23.124], [3.057, 1.692, 21.733], [4.662, 6.927, 19.767], [8.308, 5.187, 21.735], [5.584, 1.684, 21.537], [7.982, -0.066, 23.546], [4.018, 3.363, 15.667], [6.251, 7.761, 16.629], [1.59, 8.688, 23.128], [-0.025, 5.227, 19.35], [2.733, 3.442, 23.547], [6.682, 9.966, 12.966], [9.812, 7.027, 19.907], [7.982, 3.433, 23.545], [4.172, 3.443, 22.021], [7.987, 6.936, 23.552], [6.835, 1.684, 23.122], [0.144, 1.632, 19.225], [2.215, 8.223, 18.944], [1.409, 0.084, 19.444], [1.587, 1.69, 23.123], [5.696, 8.861, 19.492], [0.291, 3.441, 23.497], [8.309, 8.684, 21.734], [0.384, 8.775, 19.458], [6.391, 5.982, 17.564], [9.426, 6.936, 22.026], [9.422, 3.436, 22.022], [0.338, 8.679, 21.544], [6.837, 5.185, 23.124], [9.304, 5.027, 17.779], [7.803, 3.268, 14.178], [2.739, 6.943, 23.554], [2.69, 2.11, 16.425], [7.48, 9.476, 16.196], [2.049, 0.105, 16.356], [4.43, 3.445, 19.966], [5.586, 8.682, 21.54], [5.545, 6.936, 23.497], [3.007, 6.721, 17.876], [1.364, 2.473, 17.944], [5.541, 3.439, 23.495], [1.587, 5.191, 23.127], [4.368, -0.08, 19.931], [0.334, 1.684, 21.539], [6.954, 3.892, 15.97], [8.327, 3.444, 17.372], [5.585, 5.186, 21.539], [7.022, 1.504, 14.87], [0.335, 5.184, 21.541], [9.751, 3.373, 19.893], [10.259, 10.219, 14.921], [2.733, -0.058, 23.546], [8.306, 1.683, 21.731], [4.154, 1.472, 17.786], [0.296, 6.935, 23.502], [0.291, -0.06, 23.497], [9.055, 1.53, 17.811], [5.497, 5.05, 19.253], [6.717, 0.226, 19.044], [9.423, -0.065, 22.022], [3.634, 4.233, 11.85], [5.282, 1.334, 13.535], [8.198, 5.148, 13.834], [5.909, 3.424, 13.164], [4.272, 6.83, 16.099], [0.158, 8.378, 15.647], [10.023, 8.923, 17.586], [1.642, 7.2, 16.464], [8.174, -0.138, 14.309], [2.612, 6.543, 14.532], [3.49, 0.937, 14.5], [4.722, 8.72, 17.729], [1.226, 4.964, 14.942], [3.033, 10.103, 18.159], [1.276, 2.293, 14.914], [1.711, 0.155, 14.202], [8.519, 1.888, 12.767], [3.031, 8.381, 11.177], [7.286, 8.286, 18.471], [1.737, 8.592, 14.287], [5.159, 4.882, 15.972], [6.709, 3.327, 18.717]]}, "notes_on_the_results": {"known_limit": "Where our DFT code holds a lanthanide's 4f shell in the core, it uses pslibrary's PAW files with an added f projector. That projector was set by agreement with VASP, so a repeat in VASP isn't wholly independent. "}, "run_times": ["melt and quench of 2 cells with the learned potential PET-MAD, 64 runs (166 atoms): 2,627 to 6,850 s each on 4 vCPUs (AMD EPYC, Intel Xeon).", "r²SCAN relaxation in our DFT code, 128 runs (166 atoms): 137 to 1,995 s each on 16 vCPUs (AMD EPYC, Intel Xeon).", "HSE06 single point in our DFT code, 4 runs (166 atoms): 693 to 1,357 s each on 16 vCPUs (AMD EPYC, Intel Xeon)."]}